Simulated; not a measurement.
{"formula": "RbCeHgSe3", "space_group": "Cmcm", "property": "altermagnetism and spin splitting", "method": {"name": "r²SCAN+rVV10", "program": "dft", "known_error": "Its classing of a given order agreed with a second analysis for all 137 antiferromagnets in our tests, and r²SCAN overstated the largest splitting by 40% in the one metal that we set against photoemission (Yang et al., arXiv:2405.12575)."}, "notes": ["These values belong to the calculated collinear order, which may well not be the real one, and another order would have others.", "The splittings leave out spin–orbit coupling, and are between each band and the same band of the other spin at its k-point. A mean splitting is over a mesh of 251 k-points that is skewed to keep off the planes where symmetry allows no splitting. Bands are paired in order of energy, which understates a splitting where they cross.", "The remaining notes are on the crystal's structure and ground state.", "r²SCAN leaves the 4f electron of trivalent Ce at the Fermi level, which can make an insulator a metal. A partly filled 4f shell has several states in r²SCAN, and a calculation can end in one that is up to 0.1 eV per atom above the lowest.", "Beside the open 4f shell of trivalent Ce, Eu or Yb, the gap in r²SCAN+rVV10 usually opens at the 4f levels, and was 4 to 8 times too narrow in our tests on five oxides.", "r²SCAN+rVV10 can choose the wrong magnetic order, or give one to a crystal that really has none."], "caution": "Some of these results are doubtful; see the notes after them.", "values": {"is_altermagnet": true, "largest_spin_moment_within_a_sphere_μB": 1.02, "wave_type": "d", "mean_splitting_in_the_top_1_eV_of_filled_states_eV": 0.0, "mean_splitting_in_the_bottom_1_eV_of_empty_states_eV": 0.006, "largest_splitting_in_those_filled_states_eV": 0.001, "is_clearly_below_other_sorts_of_order": false, "best_other_order_less_best_altermagnet_meV_per_magnetic_atom": 0.0}, "structure": {"cell": {"a": 4.37, "b": 14.964, "c": 11.31}, "sites": [["Rb", "4c", 0, 0.2542, 0.25], ["Ce", "4a", 0, 0, 0], ["Hg", "4c", 0, 0.5437, 0.25], ["Se", "4c", 0, 0.9314, 0.25], ["Se", "8f", 0, 0.3681, 0.5513]], "relaxed_in": "r²SCAN+rVV10", "starting_structure": "a calculated one, made by putting other elements into a structure from the Materials Project or the Crystallography Open Database and relaxing it with the learned potential PET-OMat"}, "ground_state": {"method": "r²SCAN+rVV10", "program": "dft", "energy_above_hull_meV_per_atom": 0, "magnetic_order": "antiferromagnetic", "kind_of_order_is_decided_in_this_method": false}, "notes_on_the_results": {"notes": ["Those differ slightly, which adds to the error of any difference between the runs, and can by itself fail a check.", "In the calculated order, spins are parallel out to 4.37 Å, and opposed in all of the Ce–Ce pairs at 5.65 Å and in all at 7.15 Å. The real crystal's pattern can be another.", "It is an altermagnet, of d-wave type. No translation or inversion takes one spin's atoms to the other's, but a twofold rotation does. So the two spins' bands are split, with a sign that changes across two surfaces through Γ. Of the orders that were searched, the best that isn't an altermagnet lies within 1 meV per Ce of it, which is too close to rank. That compares the best order of each sort on the structure and k-points of the search's rougher runs, and so leaves out what each gains by relaxing. An order that alternates from cell to cell is no altermagnet. For each of the 5 distinct ways to double the cell, the one that is most like this order was also run, with no atom moved from this order's own relaxed structure. The lowest of those, which alternates across the (010) planes, lies within 1 meV per Ce of it, which is too close to rank. The energy that is given for the best other order counts the lowest of the doubled cells too.", "The remaining notes are on the crystal's structure and ground state.", "The magnetic order is undecided, since the lowest states are too close to rank with confidence."]}, "run_times": {"this_property": ["r²SCAN+rVV10 single point with band energies (12 atoms, 120 k-points, bands at 125 k-points, spin-polarised): 2.1 min on 16 vCPUs (Intel Xeon).", "r²SCAN+rVV10 single point, 4 runs (spin-polarised): from 1.7 min (12 atoms, 80 k-points) to 3.5 min (24 atoms, 40 k-points) on 16 vCPUs, summing to 10 min.", "r²SCAN+rVV10 single point, 2 runs (24 atoms, 40 k-points, spin-polarised): 29 to 46 s each on 16 vCPUs.", "Together these used 3.6 vCPU-hours."]}}